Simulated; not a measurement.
{"formula": "NaBrF6", "space_group": "C2/m", "property": "spin–orbit splittings at the band edges", "method": {"name": "r²SCAN with spin–orbit coupling", "program": "dft", "known_error": "In our tests on 11 semiconductors with no atom heavier than tellurium, r²SCAN's split-off energies were typically 5% under the measured ones (in Carrier and Wei, arXiv:cond-mat/0403409), while its gaps are usually too narrow, and its spin splittings have had only one test against measurement (Sakano et al., arXiv:1205.3005)."}, "notes": ["The bands, and so the gap, were made self-consistent with spin–orbit coupling, with no atom moved.", "The crystal has an inversion, which with time reversal keeps every level twofold, so no band's spins are split.", "Coordinates of k are in the reciprocal axes of the conventional cell.", "The remaining notes are on the crystal's structure and ground state.", "The gap of a halide in r²SCAN+rVV10 is typically 25 to 35% too narrow, by our tests."], "caution": "The crystal's structure or ground state is in some doubt; see the notes after the results.", "values": {"r²SCAN_gap_without_the_coupling_eV": 4.05, "r²SCAN_gap_with_the_coupling_eV": 3.95, "valence_top_at": "near k = (0.66, 0.01, 0.21)", "conduction_bottom_at": "near k = (0.58, 0, 0.25)", "valence_spin_splitting_meV": 0, "valence_spin_splitting_coefficient_α_eV_Å": 0, "conduction_spin_splitting_meV": 0, "conduction_spin_splitting_coefficient_α_eV_Å": 0}, "structure": {"cell": {"a": 5.448, "b": 8.14, "c": 5.073, "beta": 101.65}, "sites": [["Na", "2a", 0, 0, 0], ["Br", "2d", 0, 0.5, 0.5], ["F", "4i", 0.2414, 0, 0.6918], ["F", "8j", 0.1752, 0.3415, 0.7358]], "relaxed_in": "r²SCAN+rVV10", "starting_structure": "a calculated one from the Alexandria database"}, "ground_state": {"method": "r²SCAN+rVV10", "program": "dft", "energy_above_hull_meV_per_atom": 19, "magnetic_order": "none"}, "notes_on_the_results": {"notes": ["Without the coupling, neither edge is a threefold level that lies clear of the other bands, so no split-off energy is given.", "The remaining notes are on the crystal's structure and ground state.", "The crystal lies 19 meV per atom above another structure of this formula, one from our own calculations in space group R-3."]}, "run_times": {"this_property": ["r²SCAN single point, 2 runs (8 atoms): 5 s (84 k-points) and 10 s (336 k-points) on 4 vCPUs (AMD EPYC).", "r²SCAN single point with band energies, 3 runs (8 atoms, 84 k-points): from 6 s (bands at 20 k-points) to 12 s (bands at 160 k-points) on 4 vCPUs (AMD EPYC), summing to 26 s.", "r²SCAN+SOC single point with band energies (8 atoms, 84 k-points, with a search for the band edges over many further k-points): 8 s on 16 vCPUs (AMD EPYC).", "Together these used 4.9 vCPU-minutes."]}}